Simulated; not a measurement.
{"formula": "Sr2CaMoO6", "space_group": "P2_1/c", "property": "Seebeck coefficient against doping and temperature", "of": {"carriers": "electrons"}, "method": {"name": "Boltzmann equation at a constant relaxation time, on HSE06's bands with spin–orbit coupling, as our own script fitted them to its levels and r²SCAN's", "program": "The DFT code and BoltzTraP2 26.3.1", "known_error": "In our only tests with gaps over 1 eV in r²SCAN, on three oxides and TiCoSb, whose gaps reach 2.2 eV, it fell short of all 14 measured coefficients, typically by a third. Our checks add no k-points between the lines that a note describes, so a value can occasionally be off by several times what they show, above all where many bands cross near an edge, as in a supercell."}, "notes": ["Each mass is that of one parabolic band with as many electrons and the same conductivity or Seebeck coefficient.", "The values without an axis are for grains of all orientations side by side. In so low a symmetry the axes are the conductivity's principal ones, which are found anew at each doping and temperature.", "While one sign of carrier conducts, the coefficient depends on how the relaxation time changes with energy, and not on its length. The second set of values has scattering in proportion to the density of states, which in doped crystals missed measurements by more, nearly always falling short, and sometimes had the wrong sign.", "Doping only moves the Fermi level in the static crystal's bands, which is crude at 10²¹ per cm³. Phonon drag and polarons are left out, and whether the crystal can be so doped or so heated isn't calculated.", "The remaining notes are on the crystal's structure and ground state.", "The gap in r²SCAN is typically 20 to 30% too narrow, by our tests."], "caution": "Some of these results are doubtful; see the notes after them.", "values": {"net_doping_per_cm3": [1e+18, 1e+19, 1e+20, 1e+21], "seebeck_coefficient_microvolt_per_K": {"300 K": [-585, -390, -215, -81], "600 K": [-706, -508, -314, -140], "900 K": [-760, -562, -365, -177]}, "seebeck_coefficient_with_scattering_by_density_of_states_microvolt_per_K": {"300 K": [-474, -279, -116, -32], "600 K": [-604, -407, -218, -72], "900 K": [-675, -477, -283, -109]}, "seebeck_coefficient_by_axis_microvolt_per_K": {"best conducting": {"300 K": [-571, -376, -203, -77], "600 K": [-696, -498, -306, -137], "900 K": [-756, -558, -361, -176]}, "second": {"300 K": [-575, -380, -207, -88], "600 K": [-704, -506, -315, -147], "900 K": [-767, -568, -372, -181]}, "third": {"300 K": [-621, -425, -242, -79], "600 K": [-719, -521, -322, -136], "900 K": [-759, -560, -363, -174]}}, "conductivity_over_relaxation_time_1e18_per_ohm_m_s": {"300 K": [0.024, 0.24, 2.3, 20], "600 K": [0.02, 0.2, 2.0, 17], "900 K": [0.016, 0.16, 1.6, 14]}, "conductivity_over_relaxation_time_by_axis_1e18_per_ohm_m_s": {"best conducting": {"300 K": [0.029, 0.29, 2.7, 21], "600 K": [0.022, 0.22, 2.2, 18], "900 K": [0.017, 0.17, 1.7, 15]}, "second": {"300 K": [0.025, 0.25, 2.3, 20], "600 K": [0.02, 0.2, 1.9, 18], "900 K": [0.016, 0.16, 1.6, 15]}, "third": {"300 K": [0.017, 0.17, 1.8, 18], "600 K": [0.018, 0.18, 1.8, 15], "900 K": [0.015, 0.15, 1.5, 13]}}, "fermi_level_above_the_conduction_band_bottom_eV": {"300 K": [-0.1, -0.04, 0.03, 0.15], "600 K": [-0.28, -0.16, -0.03, 0.12], "900 K": [-0.48, -0.3, -0.12, 0.08]}, "conductivity_mass_in_electron_masses": {"300 K": [1.2, 1.2, 1.2, 1.4], "600 K": [1.4, 1.4, 1.4, 1.6], "900 K": [1.7, 1.7, 1.8, 2.0]}, "seebeck_mass_in_electron_masses": {"300 K": [2.0, 2.1, 2.4, 2.8], "600 K": [2.6, 2.6, 2.6, 2.8], "900 K": [2.6, 2.6, 2.6, 2.6]}, "highest_power_factor_over_relaxation_time_1e10_W_per_m_K2_s": {"300 K": 14, "600 K": 34, "900 K": 45}, "doping_at_that_power_factor_per_cm3": {"300 K": 5e+20, "600 K": 8e+20, "900 K": 1e+21}, "seebeck_coefficient_at_that_power_factor_microvolt_per_K": {"300 K": -121, "600 K": -156, "900 K": -177}, "gap_of_these_bands_eV": 3.78}, "structure": {"cell": {"a": 5.749, "b": 5.871, "c": 9.979, "beta": 124.98}, "sites": [["Sr", "4e", 0.2583, 0.044, 0.7486], ["Ca", "2a", 0, 0, 0], ["Mo", "2d", 0.5, 0, 0.5], ["O", "4e", 0.191, 0.0268, 0.2733], ["O", "4e", 0.2714, 0.687, 0.04], ["O", "4e", 0.3644, 0.2322, 0.0475]], "relaxed_in": "r²SCAN", "starting_structure": "a measured one from the Crystallography Open Database"}, "ground_state": {"method": "r²SCAN", "program": "dft", "energy_above_hull_meV_per_atom": 0, "magnetic_order": "none"}, "notes_on_the_results": {"notes": ["The bands are r²SCAN's, corrected by a fit to HSE06's own levels at 38 k-points. Near the edges the fit misses a point that is left out of it by about 3 meV, on average.", "The bands have a gap of 3.78 eV, against a gap of 2.78 eV in r²SCAN with spin–orbit coupling.", "Within 0.3 eV of their bottom, the conduction bands have minima at Γ (one valley), at the zone-boundary point k = (0.5, 0.5, −0.5) (one valley, 0.04 eV higher), at the zone-boundary point k = (0.5, 0.5, −0.5) (one valley, 0.06 eV higher) and at Γ (one valley, 0.23 eV higher). Here k is in the reciprocal axes of the conventional cell. Valleys with a barrier of under 15 meV between them count as one. Where two bands cross, the interpolation can make the crossing look like a valley.", "The sums count the calculated bands' states within 1.2 eV of the band edges, with BoltzTraP2's limit on the Fermi function's argument (fd._FD_XMAX) set to 60. For the second set, our script finds the mean squared velocity at each energy in bins of 0.005 meV, on up to eight randomly shifted k-meshes.", "BoltzTraP2 interpolated the bands from 617 k-points that symmetry leaves distinct, and misses further points near the edges by about 1 meV. The crystal's lattice planes lie up to 8.2 Å apart, so each k-point near a band edge was put on a line of 12 across the zone, at right angles to those planes. As a check, the sums were repeated with lines of half as many, and with a Fourier series that is smoother from one line to the next, each time with other random shifts. That changes the given tables of Seebeck coefficients and conductivities by 3% or less, with a coefficient's size taken as at least 86 μV/K and at most 500.", "The highest power factor is sought among the dopings of 10¹⁷ to 10²¹ per cm³ that give the coefficient the carriers' own sign, and leave the Fermi level within 0.5 eV of the gap. At 900 K it is still rising at one of those limits."]}, "run_times": {"this_property": ["r²SCAN+SOC single point with band energies, 10 runs (20 atoms, 36 k-points): from 16 s (bands at 8 k-points) to 7.7 min (bands at 83 k-points) on 16 vCPUs, summing to 18 min.", "Gaussian-process model of a hybrid's correction to the bands, 3 runs: 2 to 3 s each on 4 vCPUs (AMD EPYC), summing to 7 s.", "HSE06+SOC single point with band energies, 3 runs (20 atoms, 18 k-points, light settings): from 1.9 min (bands at 9 k-points) to 2.5 min (bands at 12 k-points) on 32 vCPUs (AMD EPYC), summing to 6.4 min.", "BoltzTraP2, band interpolation and Boltzmann transport, 3 runs (20 atoms, 23 bands): from 25 s (314 irreducible k-points) to 32 s (617 irreducible k-points) on 4 vCPUs (Intel Xeon), summing to 86 s.", "BoltzTraP2, band interpolation and search for valleys (20 atoms, 23 bands, 212 irreducible k-points): 3 s on 4 vCPUs (Intel Xeon).", "Together these used 8.2 vCPU-hours."]}}